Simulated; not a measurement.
{"formula": "BaSi2", "space_group": "P6/mmm", "property": "surface energy and work function", "of": {"face": "(0 0 0 1)", "terminations": ["half a plane of Ba, with 2 Si at 2.56 Å beneath it as cut", "half a plane of Ba, with 2 Si at 2.56 Å beneath it as cut"]}, "method": {"name": "r²SCAN on a slab", "program": "dft"}, "notes": ["The cut leaves half of one plane on each side, and a face that ends in a whole plane can have very different values.", "The cut breaks 40.6 Ba–Si (3.50 Å) and 13.5 Ba–Ba (4.13 Å) bonds per nm², for the two new faces together.", "The slab's two sides end in the same planes, but their atoms may lie differently, so its energy and stress are their means, and any pair of numbers has one for each.", "The slab is bare and stoichiometric. A learned potential (PET-OMat) chose its cut and starting positions, from which r²SCAN relaxed it.", "The remaining notes are on the crystal's structure and ground state.", "A real form can lie above another if it is made at high pressure or temperature. DFT can also misrank two forms, as r²SCAN puts rutile above anatase, and hcp Co above bcc."], "caution": "Some of these results are doubtful; see the notes after them.", "structure": {"cell": {"a": 4.13, "c": 5.113}, "sites": [["Ba", "1a", 0, 0, 0], ["Si", "2d", "1/3", "2/3", 0.5]], "relaxed_in": "r²SCAN", "starting_structure": "a calculated one from the Materials Project", "slab": {"atoms": 18, "thickness_A": 15.3, "surface_cell": {"a": 4.13, "b": 7.15, "gamma": 90.0}}}, "values": {"mean_surface_energy_J_per_m2": null, "work_function_eV": null}, "ground_state": {"method": "r²SCAN", "program": "dft", "energy_above_hull_meV_per_atom": 63, "magnetic_order": "none"}, "notes_on_the_results": {"notes": ["Those differ slightly, which adds to the error of any difference between the runs, and can by itself fail a check.", "More than 3.5 Å below the face, neighbouring atoms move 0.6 Å against each other as the slab relaxes, so it may no longer be a piece of this crystal. So its figures are unreliable, and none is given as a value.", "The remaining notes are on the crystal's structure and ground state.", "The crystal lies 63 meV per atom above another structure of this formula, one from the Materials Project in space group Pnma."], "on_the_method": {"known_error": "None applies, since it gives no value."}}, "run_times": {"this_property": ["The learned potential PET-OMat, first guess at the structure, which DFT may not use (3 atoms): 8 s on 4 vCPUs (Intel Xeon).", "The learned potential PET-OMat, screening and relaxations of candidate slabs, 3 runs (at most 112 atoms): from 24 s (1 face) to 2.3 min (12 faces) on 16 vCPUs (AMD EPYC), summing to 3.1 min.", "r²SCAN relaxation in a fixed cell, 2 runs (cell with vacuum): 18 s (15 atoms, 81 k-points, 6 steps) and 19 s (24 atoms, 36 k-points, 4 steps) on 16 vCPUs (AMD EPYC).", "r²SCAN single point, 4 runs: from 9 s (6 atoms, 1,456 k-points) to 19 s (24 atoms, 81 k-points, cell with vacuum) on 16 vCPUs, summing to 57 s.", "r²SCAN single point (3 atoms, 4,508 k-points): 1.7 min on 4 vCPUs (Intel Xeon).", "r²SCAN relaxation in a fixed cell (18 atoms, 54 k-points, cell with vacuum, 7 steps): 2.5 min on 16 vCPUs (AMD EPYC).", "r²SCAN single point (18 atoms, 112 k-points, cell with vacuum): 45 s on 16 vCPUs (AMD EPYC).", "Together these used 2.2 vCPU-hours.", "These runs were for 3 cuts of its faces together."]}}